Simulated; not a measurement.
{"formula": "Sb", "space_group": "R-3m", "property": "dilute substitutional solute", "of": {"solute": "Ga"}, "method": {"name": "r²SCAN+rVV10 supercell, relaxed in a fixed cell and corrected for its strain", "program": "dft", "known_error": "In pure non-magnetic metals, plain r²SCAN missed 22 measured heats of solution by 0.13 eV on average and up to 0.5, 32 changes of volume by 0.6 Å³ and up to 3.8, with transition metals' the worst, and 18 bindings with a vacancy by 0.07 eV and up to 0.2, and all three heats at saturation were 0.3 to 0.7 eV too high."}, "notes": ["One atom of Ga took the place of one of Sb in a supercell of 50 atoms that repeats every 11.3 Å, and the atoms were relaxed in the fixed cell.", "No site between the atoms was calculated. Each relaxation kept its starting symmetry, so a lower form with less would have been missed. Zero-point motion and the entropy of vibrations are left out.", "The values leave out spin–orbit coupling."], "structure": {"cell": {"a": 4.327, "c": 11.343}, "sites": [["Sb", "6c", 0, 0, 0.2332]], "relaxed_in": "r²SCAN+rVV10", "starting_structure": "a measured one from the Crystallography Open Database"}, "values": {"replaces": "Sb", "heat_of_solution_from_its_element_eV": 0.21, "heat_of_solution_at_saturation_eV": 0.63, "change_of_volume_Å3_per_solute_atom": -13.0}, "ground_state": {"method": "r²SCAN+rVV10", "program": "dft", "energy_above_hull_meV_per_atom": 0, "magnetic_order": "none"}, "notes_on_the_results": {"notes": ["Its heat of solution is 0.21 eV, counted from α-Ga (space group Cmce). At saturation the heat is 0.63 eV, with a chemical potential, counted from the element at 0 K, of −0.41 eV for Ga, in equilibrium with solid GaSb from the Materials Project. The higher that is, the less dissolves.", "Relaxing moves the nearest atoms: 6 Sb by 0.12 Å inwards on average. By the cell's stress and the host's bulk modulus, each atom of Ga would shrink the crystal by 13.0 Å³, or 42% of a mean atom's volume. For the fixed cell's strain, 0.01 eV has been taken off its energy there. No moment was put on the solute."]}, "run_times": {"this_property": ["Choice of a supercell: 4 s on 16 vCPUs (Intel Xeon).", "r²SCAN+rVV10 single point, 3 runs (2 atoms, 3,125 k-points): 6 to 8 s each on 4 vCPUs (Intel Xeon), summing to 21 s.", "r²SCAN+rVV10 single point (50 atoms, 5×5×5 k-mesh): 93 s on 16 vCPUs (AMD EPYC).", "r²SCAN+rVV10 relaxation in a fixed cell, 2 runs (50 atoms, 3×3×3 k-mesh): 46 s (4 steps) and 64 s (6 steps) on 16 vCPUs (AMD EPYC).", "Together these used 57 vCPU-minutes.", "Its runs, timed or not, include those on the perfect crystal, but not any shared ones behind its elements' energies and its competing phases."]}}